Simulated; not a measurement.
{"formula": "AgCu2AsS4", "space_group": "I-42m", "property": "point defect", "of": {"defect": "N on S's site"}, "method": {"name": "DD-RSH-CAM supercell at one k-point, with the atoms held where r²SCAN left them after a search in PBEsol, and corrected for its size", "program": "VASP 6.6.1, with our DFT code for the band gap and the permittivities, our DFT code for the step to the valence-band top, and pydefect 0.10.1 for the correction", "known_error": "Four deep acceptors' levels were 0.4 to 1.2 eV deeper than measured. Any check of this hybrid's levels against measurement, here or in the notes, used r²SCAN's step from the supercell's highest filled level to the valence-band top. None was repeated with the hybrid's own step, which is used here. That step is calculated in our DFT code, and is taken to be the same in VASP."}, "notes": ["Those differ slightly, which adds to the error of any difference between the runs, and can by itself fail a check.", "Only the nearest neighbours are listed, so longer bonds may be left out.", "The remaining notes are on the crystal's structure and ground state.", "r²SCAN puts Cu's and Ag's filled d levels too high, so such a compound's gap is typically 0.6 to 1.1 eV too narrow, and can close."], "caution": "Some of these results are doubtful; see the notes after them.", "values": {"host_band_gap_eV": 1.49, "stable_charges": null, "transition_levels": [{"charges": "0/-1", "above_valence_band_eV": 0.68, "below_conduction_band_eV": 0.81}]}, "structure": {"cell": {"a": 5.53, "c": 10.172}, "sites": [["Ag", "2a", 0, 0, 0], ["Cu", "4d", 0, 0.5, 0.25], ["As", "2b", 0, 0, 0.5], ["S", "8i", 0.2265, 0.2265, 0.3661]], "relaxed_in": "r²SCAN", "starting_structure": "a calculated one from the Alexandria database"}, "ground_state": {"method": "r²SCAN", "program": "our DFT code", "energy_above_hull_meV_per_atom": 21, "magnetic_order": "none"}, "notes_on_the_results": {"notes": ["Charges from +1 to −1 were calculated, in a supercell of 48 atoms whose images lie 10.1 Å apart. There, at one mean-value k-point, away from Γ, VASP relaxed ten defect structures with PBEsol, and then, with r²SCAN, the best at each charge that the defect held. A relaxation stops, often at its first step in the second functional, once it is predicted to gain under 4 meV more in the first or 8 meV in the second, and that gain is counted. One that runs out of steps may have up to 50 meV left. The size correction (after Kumagai and Oba) uses a static permittivity of 12.1 to 13.4 by axis, from our DFT code's perturbation theory with r²SCAN. That functional gives this crystal a direct gap of only 0.41 eV, so the permittivity is a rough one, from a coarse k-mesh that avoids the points of high symmetry.", "VASP then ran DD-RSH-CAM on four of the defect's structures and on the perfect cell, with the atoms held. Those are the states that were stable in r²SCAN or might become so, and the hybrid hasn't tested any other charge. The valence-band top is the perfect cell's highest level, moved by DD-RSH-CAM's own step from its k-point to the true top, and the gap of 1.5 eV is DD-RSH-CAM's by our DFT code. The step from the perfect cell's highest filled level to the valence-band top is 0.31 eV, by two DD-RSH-CAM runs in our DFT code on r²SCAN's structures: the perfect supercell at its one k-point, and the crystal's own cell on a k-mesh. Having only one k-point shifts that level, usually downwards through the exact exchange, and counting the step from it cancels that error. DD-RSH-CAM's share of exact exchange falls from 100% at short range to 8% at long range, which is the inverse of the crystal's electronic permittivity, and is half way between at 0.4 Å. In our tests DD-RSH-CAM gives Cu₂O its measured gap, but makes those of CuCl, CuBr and CuI 0.5 to 0.8 eV too wide.", "The level (0/−1) lies 0.68 eV above the valence-band top and 0.81 eV below the conduction-band bottom.", "Counting from the valence-band top, the study from r²SCAN's energies, in HSE06's gap of 1.2 eV, has (0/−1) shallow, about 0.04 eV from the valence-band top by a hydrogen-like model.", "At a charge of −1, it has 1 As at 1.76 Å, 2 Cu at 1.96 Å and 1 Ag at 2.27 Å, where S had 1 As at 2.23 Å, 2 Cu at 2.29 Å and 1 Ag at 2.54 Å. At a charge of 0, with one unpaired electron and 86% of the atoms' spin on one Cu, it has 1 As at 1.76 Å, 2 Cu at 1.97 Å and 1 Ag at 2.27 Å, where S had 1 As at 2.23 Å, 2 Cu at 2.29 Å and 1 Ag at 2.54 Å.", "At a charge of −1, DD-RSH-CAM leaves a force of 1.3 eV/Å, net of any in the perfect cell, on an atom, so that state might gain up to some tenths of an eV by relaxing.", "With two or more holes, this defect may have a lower structure than the search found, since the atoms around it can then bond or move in more ways than were tried. So the values that this is likeliest to change aren't given, and the others are for the structures that were found."]}, "run_times": {"this_property": ["Our DFT code, r²SCAN DFPT permittivity and Born charges with their ground state (8 atoms, 245 k-points, further k-points of its own for the field's response): 35 s on 16 vCPUs (AMD EPYC).", "Our DFT code, RPA@r²SCAN dielectric matrix at one q-point with its ground state (8 atoms, 4 k-points, 649 empty bands, 150 eV screening cutoff): 12 s on 16 vCPUs (AMD EPYC).", "Our DFT code, DD-RSH-CAM single point (8 atoms, 5×5×5 k-mesh): 51 s on 16 vCPUs (AMD EPYC).", "Our DFT code, DD-RSH-CAM's screened stand-in single point with band energies (8 atoms, 5×5×5 k-mesh, bands at 1 k-point): 70 s on 16 vCPUs (AMD EPYC).", "Our DFT code, r²SCAN single point (8 atoms, 75 k-points): 4 s on 4 vCPUs (AMD EPYC 9R45).", "Our DFT code, HSE06 single point with band energies (8 atoms, 5×5×5 k-mesh, bands at 1 k-point): 59 s on 16 vCPUs (AMD EPYC).", "Our DFT code, r²SCAN single point with band energies (8 atoms, 147 k-points, bands at 4 k-points): 10 s on 4 vCPUs (AMD EPYC).", "Our DFT code, r²SCAN DFPT permittivity and Born charges with their ground state (8 atoms, 75 k-points): 13 min on 4 vCPUs (Intel Xeon Platinum 8488C).", "Our DFT code, r²SCAN DFPT Γ-point phonons with their ground state (8 atoms, 75 k-points): 22 min on 4 vCPUs (Intel Xeon 6975P-C).", "pydefect, finite-size charge corrections, 11 runs: 2 to 4 s each on 4 vCPUs, summing to 26 s.", "Our DFT code, DD-RSH-CAM single point of the perfect supercell for the step to the valence-band top (48 atoms, 1 k-point): 41 s on 16 vCPUs (Intel Xeon).", "Our DFT code, DD-RSH-CAM single point with band edges for the step to the valence-band top (8 atoms, 125 k-points): 14 s on 16 vCPUs (Intel Xeon).", "Its runs, timed or not, include those on the perfect crystal, and the semilocal search for the defect's structures."]}}